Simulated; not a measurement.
{"formula": "YRhTe", "space_group": "F-43m", "property": "Seebeck coefficient against doping and temperature", "of": {"carriers": "electrons"}, "method": {"name": "Boltzmann equation at a constant relaxation time, on HSE06's bands with spin–orbit coupling, as our own script fitted them to its levels and r²SCAN's", "program": "The DFT code and BoltzTraP2 26.3.1", "known_error": "In our tests on 16 doped crystals with gaps under 1 eV in r²SCAN, it missed 66 measured coefficients by 20 μV/K in the median, and nine in ten by under 70."}, "notes": ["BoltzTraP2 interpolated the bands from 95 k-points that symmetry leaves distinct, and misses further points near the edges by about 1 meV.", "Each mass is that of one parabolic band with as many electrons and the same conductivity or Seebeck coefficient. Those are of the electrons alone, and count the undoped crystal's own among them.", "While one sign of carrier conducts, the coefficient depends on how the relaxation time changes with energy, and not on its length. The second set of values has scattering in proportion to the density of states, which in doped crystals missed measurements by more, nearly always falling short, and sometimes had the wrong sign.", "The highest power factor is sought among the dopings of 10¹⁷ to 10²¹ per cm³ that give the coefficient the carriers' own sign, and leave the Fermi level within 0.5 eV of the gap.", "Doping only moves the Fermi level in the static crystal's bands, which is crude at 10²¹ per cm³. Phonon drag and polarons are left out, and whether the crystal can be so doped or so heated isn't calculated."], "caution": "Some of these results are doubtful; see the notes after them.", "values": {"net_doping_per_cm3": [1e+18, 1e+19, 1e+20, 1e+21], "seebeck_coefficient_microvolt_per_K": {"300 K": [-317, -158, -132, -40], "600 K": [-523, -341, -212, -81], "900 K": [-526, -445, -271, -117]}, "seebeck_coefficient_with_scattering_by_density_of_states_microvolt_per_K": {"300 K": [-231, -69, -9, -12], "600 K": [-356, -171, -58, -27], "900 K": [-337, -261, -112, -44]}, "conductivity_over_relaxation_time_1e18_per_ohm_m_s": {"300 K": [0.093, 0.8, 6.1, 63], "600 K": [0.071, 0.69, 6.4, 60], "900 K": [0.074, 0.64, 6.2, 56]}, "undoped_seebeck_coefficient_microvolt_per_K": {"600 K": 148, "900 K": 74}, "undoped_seebeck_coefficient_with_scattering_by_density_of_states_microvolt_per_K": {"600 K": 87, "900 K": 168}, "undoped_conductivity_over_relaxation_time_1e18_per_ohm_m_s": {"600 K": 0.0014, "900 K": 0.04}, "undoped_carriers_of_each_sign_per_cm3": {"600 K": 7700000000000000.0, "900 K": 2.6e+17}, "fermi_level_above_the_conduction_band_bottom_eV": {"300 K": [-0.03, 0.05, 0.18, 0.39], "600 K": [-0.14, -0.01, 0.14, 0.38], "900 K": [-0.29, -0.11, 0.08, 0.35]}, "conductivity_mass_in_electron_masses": {"300 K": [0.3, 0.35, 0.46, 0.45], "600 K": [0.39, 0.41, 0.44, 0.47], "900 K": [0.44, 0.44, 0.45, 0.51]}, "seebeck_mass_in_electron_masses": {"300 K": [0.25, 0.31, 1.1, 1.3], "600 K": [0.63, 0.71, 1.2, 1.4], "900 K": [1.0, 1.1, 1.2, 1.5]}, "highest_power_factor_over_relaxation_time_1e10_W_per_m_K2_s": {"300 K": 17, "600 K": 44, "900 K": 78}, "doping_at_that_power_factor_per_cm3": {"300 K": 3e+20, "600 K": 4e+20, "900 K": 7e+20}, "seebeck_coefficient_at_that_power_factor_microvolt_per_K": {"300 K": -100, "600 K": -127, "900 K": -135}, "gap_of_these_bands_eV": 0.79}, "structure": {"cell": {"a": 6.501}, "sites": [["Y", "4a", 0, 0, 0], ["Rh", "4c", 0.25, 0.25, 0.25], ["Te", "4b", 0.5, 0.5, 0.5]], "relaxed_in": "r²SCAN", "starting_structure": "a calculated one from the Alexandria database"}, "ground_state": {"method": "r²SCAN", "program": "dft", "energy_above_hull_meV_per_atom": 0, "magnetic_order": "none"}, "notes_on_the_results": {"notes": ["The bands are r²SCAN's, corrected by a fit to HSE06's own levels at 58 k-points. Near the edges the fit misses a point that is left out of it by about 4 meV, on average.", "The bands have a gap of 0.79 eV, against a gap of 0.54 eV in r²SCAN with spin–orbit coupling.", "Within 0.3 eV of their bottom, the conduction bands have minima at Γ (one valley).", "The undoped crystal's own electrons and holes change the coefficient by 10 μV/K or more up to 10¹⁸ per cm³ at 900 K, and the second set's often at heavier doping and lower temperature too. Those values hang on the gap, and on giving electrons and holes the same relaxation time.", "The undoped values hang on the gap, and the coefficient above all on the assumption that electrons and holes have the same relaxation time. At 600 K they hold only for a perfect crystal, since a real one's defects can outnumber so few carriers. At 300 K the gap is too wide for the sums to give them.", "The remaining notes are on the crystal's structure and ground state.", "Without spin–orbit coupling, a narrow gap in r²SCAN of a compound of Sb, Te, Hg or Tl can be too wide as well as too narrow."]}, "run_times": {"this_property": ["r²SCAN+SOC single point with band energies, 7 runs (3 atoms, 7×7×7 k-mesh): from 6 s (bands at 10 k-points) to 17 s (bands at 50 k-points) on 4 vCPUs, summing to 73 s.", "Gaussian-process model of a hybrid's correction to the bands, 3 runs: 1 to 2 s each on 4 vCPUs (AMD EPYC), summing to 4 s.", "HSE06+SOC single point with band energies, 2 runs (3 atoms, 5×5×5 k-mesh, light settings): 68 s (bands at 20 k-points) and 93 s (bands at 28 k-points) on 16 vCPUs (Intel Xeon).", "BoltzTraP2, band interpolation and Boltzmann transport (3 atoms, 14 bands, 95 irreducible k-points): 23 s on 4 vCPUs (AMD EPYC).", "BoltzTraP2, band interpolation and search for valleys (3 atoms, 14 bands, 95 irreducible k-points): 24 s on 4 vCPUs (AMD EPYC).", "Together these used 51 vCPU-minutes."]}}